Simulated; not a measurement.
{"formula": "Cs2LiCdBr5", "space_group": "Cmc2_1", "property": "electric field gradients and quadrupole couplings", "method": {"name": "r²SCAN+rVV10", "program": "dft", "known_error": "In our tests on 74 crystals, 83 quadrupole couplings of various elements lay typically 10% from the measured ones, and within 25% four times in five, though small ones can be far off."}, "notes": ["The gradients are for atoms at rest. Vzz is the tensor's principal value of largest size. A coupling is the size of eQVzz/h, for the isotope's tabulated quadrupole moment Q (Stone, IAEA, INDC(NDS)-0833, 2021). A site's number counts its element's sites in the structure's order.", "The remaining notes are on the crystal's structure and ground state.", "The gap of a halide in r²SCAN+rVV10 is typically 25 to 35% too narrow, by our tests."], "caution": "Some of these results are doubtful; see the notes after them.", "values": {"sites": {"Cs1": {"Vzz_1e21_V_per_m2": -9.5, "asymmetry": 0.13, "isotope": "133Cs", "quadrupole_coupling_size_MHz": 0.788, "highest_NQR_line_MHz": 0.169}, "Cs2": {"Vzz_1e21_V_per_m2": 2.26, "asymmetry": 0.96, "isotope": "133Cs", "quadrupole_coupling_size_MHz": 0.188, "highest_NQR_line_MHz": 0.036}, "Li": {"Vzz_1e21_V_per_m2": 0.081, "asymmetry": 0.83, "isotope": "7Li", "quadrupole_coupling_size_MHz": 0.078, "highest_NQR_line_MHz": 0.043}, "Cd": {"Vzz_1e21_V_per_m2": -7.4, "asymmetry": 0.58}, "Br1": {"Vzz_1e21_V_per_m2": 14.0, "asymmetry": 0.47, "Vzz_axis": "towards a neighbouring Cd", "isotope": "79Br", "quadrupole_coupling_size_MHz": 105, "highest_NQR_line_MHz": 54.3}, "Br2": {"Vzz_1e21_V_per_m2": -15.3, "asymmetry": 0.81, "Vzz_axis": "at 89° to its shortest bond (to Cd)", "isotope": "79Br", "quadrupole_coupling_size_MHz": 114, "highest_NQR_line_MHz": 63.0}, "Br3": {"Vzz_1e21_V_per_m2": 9.24, "asymmetry": 0.93, "Vzz_axis": "along a", "isotope": "79Br", "quadrupole_coupling_size_MHz": 69.0, "highest_NQR_line_MHz": 39.1}, "Br4": {"Vzz_1e21_V_per_m2": 20.8, "asymmetry": 0.22, "Vzz_axis": "along b (towards a neighbouring Cd)", "isotope": "79Br", "quadrupole_coupling_size_MHz": 156, "highest_NQR_line_MHz": 78.4}, "Br5": {"Vzz_1e21_V_per_m2": 4.82, "asymmetry": 0.68, "Vzz_axis": "towards a neighbouring Li", "isotope": "79Br", "quadrupole_coupling_size_MHz": 36.0, "highest_NQR_line_MHz": 19.3}}}, "structure": {"cell": {"a": 4.354, "b": 20.413, "c": 14.1}, "sites": [["Cs", "4a", 0, 0.1103, 0], ["Cs", "4a", 0, 0.1303, 0.3853], ["Li", "4a", 0, 0.4282, 0.2423], ["Cd", "4a", 0, 0.2094, 0.6716], ["Br", "4a", 0, 0.0751, 0.6478], ["Br", "4a", 0, 0.2833, 0.0426], ["Br", "4a", 0, 0.3081, 0.3079], ["Br", "4a", 0, 0.3389, 0.6905], ["Br", "4a", 0, 0.4969, 0.3828]], "relaxed_in": "r²SCAN+rVV10", "starting_structure": "a calculated one from the Alexandria database"}, "ground_state": {"method": "r²SCAN+rVV10", "program": "dft", "energy_above_hull_meV_per_atom": 32, "magnetic_order": "none"}, "notes_on_the_results": {"notes": ["By Löwdin's projections, Br1's p orbital along the axis of Vzz holds 1.82 electrons, and the two across it 1.91 each on average; Br2's p orbital along the axis of Vzz holds 1.88 electrons, and the two across it 1.83 each on average; Br4's p orbital along the axis of Vzz holds 1.77 electrons, and the two across it 1.86 each on average. These counts move charge from anions to cations, so they compare only between sites with like neighbours, and to about 0.03 electron. In our tests an imbalance of under 0.2 electron followed the gradient poorly.", "Where the asymmetry is near 1, Vzz's sign and axis say little."]}, "run_times": {"this_property": ["r²SCAN+rVV10 single point with electric field gradients (18 atoms, 81 k-points): 22 s on 16 vCPUs (Intel Xeon).", "r²SCAN+rVV10 single point (18 atoms, 81 k-points): 34 s on 16 vCPUs (Intel Xeon).", "Together these used 15 vCPU-minutes."]}}